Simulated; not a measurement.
{"step": "COOH* → CO* + OH*", "face": "PtSi(011)", "about": "Part of a network of reactions for the thermal atomic layer deposition of PtSi on itself. The slab was cut from the crystal at rev-vdW-DF2's lattice (a = 5.657, b = 3.626, c = 5.967 Å), and is 8.2 Å thick, with its lowest 50% of atoms held and Si outermost. In rev-vdW-DF2 it had the lowest surface energy of 37 endings of 9 low-index faces that aren't polar, each in its smallest cell, at chemical potentials midway between those of the film's equilibria with its two neighbouring solids. In rev-vdW-DF2's tests of this slab with Cl, CO and an adatom, a finer k-mesh than the energies' moved an energy of adsorption by up to 0.02 eV (1.4%), and more held layers by 0.11 eV (9.7%), where the percentages are of those energies' mean size.", "method": "Plane-wave PAW DFT in our DFT code. rev-vdW-DF2 made the structures and vibrations, from starts that learned potentials proposed, and r²SCAN+rVV10, optB88-vdW and RPBE are single points on those structures. optB88-vdW is close kin to rev-vdW-DF2, so their agreement shows little, and RPBE has no dispersion, so it binds large fragments too weakly. A star marks what is adsorbed. Each fragment is alone in its cell on a clean face, where a film that grows is crowded and rough. Energies are electronic, with no zero-point energy unless they say so. The slab is Pt48Si48, with its lowest 48 atoms held, in a cell of 1.58 nm² by 25 Å, with a dipole correction. Its k-mesh is 2×2 shifted for structures and 2×2 shifted for energies, which are extrapolated from a Gaussian smearing of 0.2 eV. Each energy had a search for lower electronic states. rev-vdW-DF2's also tested for a magnet, and the other methods have spin only where it found one. Wavenumbers are with the slab held still, so by the reduced mass the stretch of a bond to one of its atoms is too low, by up to about half where that atom is much the lighter. Reactants and products are each at their lowest found, and apart, from runs that aren't among those timed here. Atoms count as bonded within 1.22 times the sum of their covalent radii plus 0.1 Å, and hollows of different stacking aren't told apart.", "search": "The learned potential PET-MAD began 18 scans and 40 guesses with the bonds half made, and refined the lowest, which it also tried at 24 other places. Another learned potential climbed from 32 copies of the lowest tops. DFT tried 2 of the lowest paths, and a lower one may exist. Moves between sites and conformers are taken to be faster than the step. One calculator jumped between all these structures, which is the likely cause of any warning on its trajectory's energy.", "known_errors": ["Against 15 barriers of small molecules on Ru, Rh, Ir and NiAl, derived from measurements (three are those of functionals that match molecular beams, one of them RPBE), the mean absolute error was 0.41 eV (46% of the mean size) in rev-vdW-DF2, 0.50 (55%) in r²SCAN+rVV10, 0.35 (39%) in optB88-vdW and 0.16 (18%) in RPBE. On average rev-vdW-DF2 put the 7 from the gas 0.56 eV (77%) too low, the 5 splittings on the surface 0.29 eV (31%) too low and the 3 recombinations 0.28 eV (22%) too high. In rev-vdW-DF2, 29 differences between them of over 0.2 eV (0.87 on average) were 58% off, and 86% had the right sign. So rev-vdW-DF2 missed our pass mark (0.2 eV and 25%, with differences under 50% off and 85% right in sign). RPBE met it. Trends between faces are barely tested. No measured case had a halogen, a precursor or a large ligand, or was on Mo or a silicide.", "A random 162 steps were searched again on PET-MAD alone, about three times as hard and from another seed. In rev-vdW-DF2 its top was over 0.1 eV lower (about 14% of a typical barrier) in 24, and that much higher in 11. Only 10 of the lower ones were converged saddles that lead to the products, and those were at most 0.5 eV lower.", "As a test of the program alone, VASP made r²SCAN+rVV10 single points on the same structures for 1099 steps of smaller fragments without spin. Its barriers differed from our DFT code's by a mean 0.004 eV (0.6% of their mean size), and by at most 0.03."], "outcome": "The top is a saddle that was converged on DFT's forces, with a negative curvature along its mode. DFT relaxations from its two sides gave the structures before and after it. Those could stop at 0.05 eV/Å, so either may be a shelf and no true minimum.", "top_above_the_reactants_eV": {"rev-vdW-DF2": 0.62, "r²SCAN+rVV10": 0.66, "optB88-vdW": 0.63, "RPBE": 0.71, "range": "0.09 eV, 14% of their mean size (0.04 eV without RPBE)"}, "reaction_energy_eV": {"rev-vdW-DF2": -0.76, "r²SCAN+rVV10": -0.95, "optB88-vdW": -0.79, "RPBE": -0.76, "range": "0.19 eV, 23% of their mean size (0.19 eV without RPBE)", "signs": "agree"}, "rates": {"about": "By transition-state theory, at kT/h over the highest in free energy of the top and the two sides, with no tunnelling, diffusion or count of equivalent paths. Where two fragments meet, a constant is per site, and is to be multiplied by both coverages. The adsorbate's atoms vibrate harmonically on a rigid slab, with imaginary modes and those under 50 cm⁻¹ raised to that, which understates the entropy of what is loosely bound.", "°C": [200, 300, 400], "forward": {"rev-vdW-DF2_zero_point_change_to_the_top_eV": -0.06, "rev-vdW-DF2_prefactor_over_the_top_at_300_°C_per_s": "1.5e+12", "log10_rate_constant_per_s": {"rev-vdW-DF2": [6.1, 7.2, 8.0], "r²SCAN+rVV10": [5.7, 6.9, 7.7], "optB88-vdW": [6.0, 7.1, 7.9], "RPBE": [5.1, 6.4, 7.3], "range": [1.0, 0.8, 0.7], "range_without_RPBE": [0.4, 0.3, 0.3]}}, "backward": {"rev-vdW-DF2_zero_point_change_to_the_top_eV": 0.03, "rev-vdW-DF2_prefactor_over_the_top_at_300_°C_per_s": "4.2e+11", "log10_rate_constant_per_s": {"rev-vdW-DF2": [-3.4, -0.8, 1.0], "r²SCAN+rVV10": [-5.7, -2.7, -0.6], "optB88-vdW": [-3.8, -1.2, 0.7], "RPBE": [-4.3, -1.5, 0.4], "range": [2.3, 1.9, 1.6], "range_without_RPBE": [2.3, 1.9, 1.6]}}}, "in_rev-vdW-DF2": {"apart": {"COOH*": "C to 1 Si", "CO*": "C to 1 Si", "OH*": "O to 1 Si"}, "along_the_path": {"before": {"eV_against_the_top_on_the_structures_mesh": -0.61, "parting_C2–O3_Å": 1.36, "bonded": "C to 1 Si"}, "top": {"eV_against_the_top_on_the_structures_mesh": 0.0, "parting_C2–O3_Å": 1.55, "bonded": "C to 1 Si; O to 1 Si"}, "after": {"eV_against_the_top_on_the_structures_mesh": -1.41, "parting_C2–O3_Å": 3.82, "bonded": "C to 1 Si; O to 1 Si"}}, "at_the_top": {"bonds_to_the_slab_Å": {"C2–Si(s)": [1.94], "O3–Si(s)": [2.12]}, "own_bonds_Å": {"O1–C2": 1.19, "C2–O3": 1.55, "O3–H4": 0.98}, "bader_charge_e": -0.81, "bader_charges_e": {"O1": -1.1, "C2": 0.78, "O3": -1.07, "H4": 0.58}, "work_function_eV": {"clean": 5.07, "with_it": 4.88}, "largest_move_of_a_slab_atom_Å": 0.16, "wavenumbers_cm-1": "224i 43 115 242 284 311 414 508 699 1110 1781 3546", "structure_Å": "O1 0.00 0.00 2.70; C2 -0.61 -0.06 1.68; O3 -1.91 -0.91 1.72; H4 -1.88 -1.40 2.57; Si(s) -0.36 0.64 -0.12; Si(s) -2.67 -1.77 -0.06"}}, "run_times": ["a search for a fragment's poses with the learned potential PET-MAD (100 atoms): 543 s on 16 vCPUs (AMD EPYC).", "a search for a step's saddles with the learned potential PET-MAD (100 atoms): 1,662 s on 16 vCPUs (AMD EPYC).", "rev-vdW-DF2 search for a saddle and its ends in our DFT code, with the learned potential PET-MAD choosing the steps (100 atoms): 1,045 s on 16 vCPUs (Intel Xeon).", "rev-vdW-DF2 relaxation of a slab in our DFT code (96 atoms): 43 s on 16 vCPUs (AMD EPYC).", "rev-vdW-DF2 single point on a slab in our DFT code, with a search for lower electronic states, 3 runs (96 to 100 atoms): 25 to 374 s each on 16 vCPUs (AMD EPYC, Intel Xeon).", "r²SCAN+rVV10 single point on a slab in our DFT code, with a search for lower electronic states, 2 runs (96 to 100 atoms): 137 to 191 s each on 16 vCPUs (AMD EPYC).", "optB88-vdW single point on a slab in our DFT code, with a search for lower electronic states, 2 runs (96 to 100 atoms): 42 to 52 s each on 16 vCPUs (AMD EPYC).", "RPBE single point on a slab in our DFT code, with a search for lower electronic states, 2 runs (96 to 100 atoms): 25 to 58 s each on 16 vCPUs (AMD EPYC, Intel Xeon).", "searches for saddles and their ends with a learned potential, and not DFT (100 atoms): 9 s on one shared H100.", "rev-vdW-DF2 force constants of an adsorbate by finite differences in our DFT code (100 atoms): 1,384 s on 16 vCPUs (Intel Xeon)."]}